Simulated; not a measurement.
{"reaction": "[MoO₄]²⁻ + C₄H₆O₆ ⇌ [MoO₂(C₄H₃O₆)(OH)(H₂O)]²⁻", "what": "Exchange of hydroxide, oxide or water for C₄H₆O₆, to give Mo(VI) with 1 × L-tartrate, at a net charge of −2", "ligand": {"name": "L-tartrate", "as_a_neutral_molecule": "C₄H₆O₆", "SMILES_without_its_movable_protons,_and_with_its_donors_numbered": "[O-:2]C(=[O:3])[C@H]([O-:1])[C@@H]([O-:6])C([O-:4])=[O:5]"}, "about": "An equilibrium in water at 25 °C and infinite dilution, of the sort that decides what wet etches, cleans and polishes dissolve and keep in solution. A complex here has one central atom, and is given in its lowest form found, with whatever number of bound waters that has. Ions and ligands are crossed to fill series, so many of these species would really precipitate, polymerise or react further, or form too slowly to be seen, and none of that is considered.", "series": ["Exchange of hydroxide, oxide or water for C₄H₆O₆, to give M(VI) with 1 × L-tartrate, at a net charge of −2", "Exchange of hydroxide, oxide or water for L, with a charge of 0, to give Mo(VI) with 1 × L, at a net charge of −2", "Exchange of hydroxide, oxide or water for C₄H₆O₆, to give Mo(VI) with n × L-tartrate, at a net charge of −2", "Exchange of hydroxide, oxide or water for C₄H₆O₆, to give Mo(VI) with 1 × L-tartrate, at a net charge of q"], "method": {"solvent": "There are two models of the water, both inside a continuum. The fuller one gives each solute 12 explicit outer waters, beyond any that are bound to its centre. The other has no outer waters. The continuum has no hydrogen bonds, and hydrates small or highly charged ions too weakly, so without outer waters a reaction that neutralises charge is often too favourable by many powers of ten.", "structures": "The learned potential OrbMol-v2, with a cheap continuum and corrections from DFT, searched the number of bound waters, the donors, the protons' places, the shape and the conformation. The lowest forms were then relaxed in B3LYP-D4 by PySCF, in C-PCM water with SMD's radii, with def2-SVP on H to F, def2-TZVP on heavier atoms (less the main groups' f functions), and diffuse functions on N, chalcogens and halogens. They were ranked by their free energy in ωB97M-V, the main method, less 8 kJ/mol for each bound water, which is our estimate of its gain from outer waters. The lowest was given outer waters, as were any close second and any likely form with one or two more bound waters, which may last only among outer ones. The lowest of those was then taken, by that method and the potential's vibrations, or by DFT's own where those were in doubt. It's used in every method. The model with no outer waters uses the form from which that cluster was begun, which needn't be its own lowest. Except under its clusters, a species is described below as it is with no outer waters.", "outer_waters": "The learned potential searched about 250 arrangements of the outer waters on that form, and B3LYP-D4 relaxed the whole of the likeliest cluster in which the solute keeps its protons and ligands. Its vibrations are from one-sided differences of DFT's forces, less the potential's estimate of their anharmonic error. A solute X has the chemical potential of X(H₂O)₁₂, less that of (H₂O)₁₂ at a twelfth of the liquid's concentration. One minimum so stands for the liquid's many arrangements. Bound waters may come off as it relaxes, which leaves more than 12 outer ones, and those further ones are subtracted at water's own chemical potential. The solute's conformation isn't searched again among the waters, so it may keep an inner hydrogen bond that they would really open. A free ligand, or an ion with only water's ligands, usually has the mean of two or three independent searches. Any CCSD(T) value with outer waters is ωB97M-V's, plus what CCSD(T) changes in the reaction without them, in which each proton is for this counted as H₃O⁺ less H₂O. There is none if a species has another form among the waters.", "free_energies": "All methods share the terms for nuclear motion: a rigid rotor with B3LYP-D4's unscaled harmonic vibrations, from differences of its forces, with Grimme's free-rotor entropy for modes under about 100 cm⁻¹. Small imaginary wavenumbers, which waters' nearly free turns often give, count as real. The terms include the spin's multiplicity and the symmetry number, which for a complex and its clusters is that of its donors on the nearest ideal polyhedron, halved if it's chiral and its ligand isn't. A linear complex has the whole molecule's, if that is larger. Other forms, conformers and orbital degeneracy aren't counted. Solutes are at 1 mol/L, and water is the pure liquid.", "stand_ins": "So it searched again, with a closed-shell element standing in for the centre, for the forms and outer waters of [MoO₄]²⁻, and for the forms and outer waters of [MoO₂(C₄H₃O₆)(OH)(H₂O)]²⁻. DFT relaxed both results with the real element, and the second was taken if it was clearly lower or a new form.", "energies": "Final energies are single points by PySCF, in the def2-TZVPD basis with density fitting, in SMD's continuum of water at 25 °C, with SMD18's radii for Br and I and at least 2 Å for each metal. Elements past Kr have def2's scalar-relativistic core potentials, and there is no other relativity, no spin–orbit coupling and no counterpoise correction. The second continuum is C-PCM, with 1.2 times the van der Waals radii (1.32 Å for H, and at least 2.4 Å for metals) and no surface tensions. The values in a vacuum are on the same structures. There most ions with two or more negative charges don't bind their last electrons, which only the basis holds in. CCSD(T) is a composite estimate of its basis limit in a vacuum, with ωB97M-V's solvation energy added: Hartree–Fock in quadruple zeta, MP2's correlation extrapolated from triple and quadruple zeta (both by PySCF), and Psi4's DLPNO-CCSD(T) less its local MP2 in triple zeta, with its normal cut-offs, but for a tight one on pairs and looser ones on triples. The bases are jun-cc-pV(n+d)Z for H, B to F and Al to Cl, cc-pwCVnZ for the d block, and aug-cc-pwCVnZ less its highest diffuse shell for the heavier p block, with core potentials from Cu on. The d block's outer cores and the heavier p block's d shells are correlated, and other cores are frozen. On 14 small reactions of ours, the local approximation was 0.014 eV (0.6% of their mean size) from canonical CCSD(T) on average, and at most 0.04 eV (3%), and bound every complex a little too weakly. ωB97M-V was repeated in def2-QZVPPD, as a check of the basis. Psi4 repeated ωB97M-V as a second code, with PCMSolver's IEF-PCM on the same spheres, in the median of five tilings. It began from PySCF's orbitals in a small basis, and took from PySCF SMD's surface tensions and any core potentials' integrals. The local approximation can err more for a metal's oxo ions than for other species. On seven such reactions it was within 0.04 eV of canonical CCSD(T) for four, and off by 1.0, 2.2 and 2.3 powers of ten for the rest, the last being for HMnO₄'s pKa with no outer waters, which it puts at −2.0 against the canonical −4.3 (about 50% off).", "water": "With outer waters, a water molecule's chemical potential is the step from (H₂O)₁₂ to (H₂O)₁₃, by the means of about 16 searches of each. Without them, it's that of one molecule in the continuum, at 55.34 mol/L.", "properties": "Charges, spins and Wiberg's bond orders are of ωB97M-V's orbitals in SMD, in intrinsic atomic orbitals that are built on the free atoms' Hartree–Fock orbitals. The frontier levels are that calculation's too, where the lowest empty one is often a diffuse state, and the dipole is about the centre of mass.", "tests": "Of 464 species that were searched again with twice the starts, 13 came out over 14 kJ/mol lower with outer waters, which is 2.5 powers of ten in a constant, and 13 as much higher. The largest fall was 25 kJ/mol. Of 925 searches of outer waters on ions that had several, 1 ended over 25 kJ/mol above their middle one, or the lower of two. Such a stray is left out, but wouldn't be noticed in a complex with a ligand, which nearly always has only one. In 189 reactions with no outer waters, ωB97M-V/def2-QZVPPD was 2.9 kJ/mol from the main method on average (4.2% of their free energies' mean size). In 189 reactions with no outer waters, ωB97M-V by Psi4 was 0.9 kJ/mol from the main method on average (1.3% of their free energies' mean size).", "runs": "The runs below include those on rival forms, whose warnings needn't apply to the forms that are used."}, "results": [{"model": "with 12 outer waters", "equation": "[MoO₄]²⁻ + C₄H₆O₆ ⇌ [MoO₂(C₄H₃O₆)(OH)(H₂O)]²⁻", "known_error": "We found too few measured constants of this sort to check it. As a rough guide, this is the check of our binding constants. Against 553 binding constants that were measured, or follow from measured constants, ωB97M-V's values with 12 outer waters were 2.5 powers of ten off on average (50% of their mean size), with a mean error of +1.8.", "scatter": "Independent searches of one solute's outer waters scatter by about 6 kJ/mol, which here is a standard deviation of about 1.3 in the value.", "log₁₀ K of exchange": {"ωB97M-V": 7.6, "PBE0-D3(BJ)": 3.9, "r²SCAN-D4": 6.0, "CCSD(T)": 7.8}, "agreement": "The 4 methods agree in sign, and span 3.9, or 51% of ωB97M-V's value. They share the structures and the model of the water, whose errors aren't in that spread."}, {"model": "with no outer waters", "equation": "[MoO₄]²⁻ + C₄H₆O₆ ⇌ [MoO₂(C₄H₃O₆)(OH)(H₂O)]²⁻", "known_error": "We found too few measured constants of this sort to check it. As a rough guide, this is the check of our binding constants. Against 553 binding constants that were measured, or follow from measured constants, ωB97M-V's values with no outer waters were 9.3 powers of ten off on average (185% of their mean size), with a mean error of +9.3.", "log₁₀ K of exchange": {"ωB97M-V": 10.2, "PBE0-D3(BJ)": 9.2, "r²SCAN-D4": 11.4, "LC-ωPBE-D3(BJ)": 10.3, "CCSD(T)": 10.5}, "agreement": "The 5 methods agree in sign, and span 2.2, or 22% of ωB97M-V's value. They share the structures and the model of the water, whose errors aren't in that spread.", "in_another_continuum": {"ωB97M-V in C-PCM": 15.3}, "repeats": {"ωB97M-V": 10.25, "ωB97M-V/def2-QZVPPD": 10.56, "ωB97M-V by Psi4": 10.29}}], "free_energy's_parts_kJ_per_mol": {"ωB97M-V energy in a vacuum": -363.9, "ωB97M-V SMD solvation": 262.0, "B3LYP-D4 nuclear motion, with spin and symmetry": 43.4, "total with no outer waters": -58.5, "ωB97M-V change to the model with outer waters": 15.1, "total with 12 outer waters": -43.4}, "species": [{"species": "[MoO₄]²⁻", "spin": "singlet", "coordination_number": 4, "shape": "tetrahedral", "bonds_to_the_centre": [{"donor": "O", "B3LYP-D4_lengths_Å": [1.773, 1.773, 1.773, 1.774], "ωB97M-V_bond_orders": [1.31, 1.31, 1.31, 1.31]}], "ωB97M-V_charges_e": {"Mo": 1.81, "O, on average": -0.95}, "ωB97M-V_levels_eV": {"highest filled": -9.638, "lowest empty": 1.028}, "ωB97M-V_dipole_D": 0.01, "ωB97M-V_SMD_solvation_energy_kJ_per_mol": -935.3, "CCSD_T1_diagnostic": 0.0265, "B3LYP-D4_zero_point_energy_kJ_per_mol": 28.4, "B3LYP-D4_symmetric_stretch_of_the_bonds_to_the_centre_cm⁻¹": 895, "symmetry_number": 12, "searched": {"relaxations by the learned potential": 528, "constitutions ranked by DFT": 19, "forms that DFT began to relax": 13}, "its_clusters_with_outer_waters": [{"hydrogen_bonds_given_to_the_outer_waters": 0, "hydrogen_bonds_taken_from_them": 9, "ωB97M-V_charge_on_them_e": -0.6, "B3LYP-D4_bonds_to_the_centre_Å": {"O": [1.754, 1.773, 1.779, 1.782]}, "ωB97M-V_chemical_potential_less_that_with_no_outer_waters_kJ_per_mol": -24.2}, {"hydrogen_bonds_given_to_the_outer_waters": 0, "hydrogen_bonds_taken_from_them": 8, "ωB97M-V_charge_on_them_e": -0.53, "B3LYP-D4_bonds_to_the_centre_Å": {"O": [1.768, 1.772, 1.774, 1.775]}, "ωB97M-V_chemical_potential_less_that_with_no_outer_waters_kJ_per_mol": -25.8}, {"hydrogen_bonds_given_to_the_outer_waters": 0, "hydrogen_bonds_taken_from_them": 9, "ωB97M-V_charge_on_them_e": -0.59, "B3LYP-D4_bonds_to_the_centre_Å": {"O": [1.753, 1.766, 1.784, 1.785]}, "ωB97M-V_chemical_potential_less_that_with_no_outer_waters_kJ_per_mol": -27.0}]}, {"species": "C₄H₆O₆", "spin": "singlet", "the_ligands'_movable_protons_are_on": {"carboxyl O": 2, "alcohol O": 2}, "most_positive_proton": {"on": "O", "ωB97M-V_charge_e": 0.438, "B3LYP-D4_bond_length_Å": 0.977}, "ωB97M-V_most_negative_donor's_charge_e": -0.63, "ωB97M-V_levels_eV": {"highest filled": -10.452, "lowest empty": 0.773}, "ωB97M-V_dipole_D": 5.71, "ωB97M-V_SMD_solvation_energy_kJ_per_mol": -78.4, "CCSD_T1_diagnostic": 0.0147, "B3LYP-D4_zero_point_energy_kJ_per_mol": 299.2, "symmetry_number": 1, "searched": {"relaxations by the learned potential": 220, "constitutions ranked by DFT": 1, "forms that DFT began to relax": 5}, "its_clusters_with_outer_waters": [{"hydrogen_bonds_given_to_the_outer_waters": 3, "hydrogen_bonds_taken_from_them": 6, "ωB97M-V_charge_on_them_e": 0.05, "ωB97M-V_chemical_potential_less_that_with_no_outer_waters_kJ_per_mol": 4.9}, {"hydrogen_bonds_given_to_the_outer_waters": 4, "hydrogen_bonds_taken_from_them": 5, "ωB97M-V_charge_on_them_e": 0.13, "ωB97M-V_chemical_potential_less_that_with_no_outer_waters_kJ_per_mol": 5.6}, {"hydrogen_bonds_given_to_the_outer_waters": 3, "hydrogen_bonds_taken_from_them": 4, "ωB97M-V_charge_on_them_e": 0.14, "ωB97M-V_chemical_potential_less_that_with_no_outer_waters_kJ_per_mol": -3.9}]}, {"species": "[MoO₂(C₄H₃O₆)(OH)(H₂O)]²⁻", "spin": "singlet", "coordination_number": 6, "shape": "distorted octahedral", "opposite_each_other": ["H₂O and O", "O and carboxyl O of C₄H₃O₆"], "bonds_to_the_centre": [{"donor": "alcohol O of C₄H₃O₆", "B3LYP-D4_lengths_Å": [1.939], "ωB97M-V_bond_orders": [0.71]}, {"donor": "carboxyl O of C₄H₃O₆", "B3LYP-D4_lengths_Å": [2.199], "ωB97M-V_bond_orders": [0.3]}, {"donor": "O", "B3LYP-D4_lengths_Å": [1.715, 1.718], "ωB97M-V_bond_orders": [1.66, 1.66]}, {"donor": "OH", "B3LYP-D4_lengths_Å": [1.933], "ωB97M-V_bond_orders": [0.73]}, {"donor": "H₂O", "B3LYP-D4_lengths_Å": [2.489], "ωB97M-V_bond_orders": [0.14]}], "ωB97M-V_charges_e": {"Mo": 1.86, "C₄H₃O₆": -2.12, "H₂O": 0.02, "OH": -0.43, "O, on average": -0.67}, "the_ligands'_movable_protons_are_on": {"alcohol O": 1}, "most_positive_proton": {"on": "O", "ωB97M-V_charge_e": 0.413, "B3LYP-D4_bond_length_Å": 0.969}, "ωB97M-V_levels_eV": {"highest filled": -9.681, "lowest empty": 0.411}, "ωB97M-V_dipole_D": 11.38, "ωB97M-V_SMD_solvation_energy_kJ_per_mol": -751.7, "CCSD_T1_diagnostic": 0.0212, "B3LYP-D4_zero_point_energy_kJ_per_mol": 326.9, "symmetry_number": 1, "searched": {"relaxations by the learned potential": 1584, "constitutions ranked by DFT": 172, "forms that DFT began to relax": 28}, "other_forms": [{"form": "[MoO₂(C₄H₃O₆)(OH)]²⁻", "spin": "singlet", "shape": "octahedral", "donors": {"carboxyl O of C₄H₃O₆": 2, "alcohol O of C₄H₃O₆": 1, "O": 2, "OH": 1}, "the_ligands'_movable_protons_are_on": {"alcohol O": 1}, "free_energy_above_it_with_no_outer_waters_kJ_per_mol": {"ωB97M-V": -10.8, "PBE0-D3(BJ)": -8.3, "r²SCAN-D4": -6.8, "LC-ωPBE-D3(BJ)": -12.8}}, {"form": "[MoO₂(C₄H₃O₆)(OH)]²⁻", "spin": "singlet", "shape": "octahedral", "donors": {"alcohol OH of C₄H₃O₆": 1, "alcohol O of C₄H₃O₆": 1, "carboxyl O of C₄H₃O₆": 1, "OH": 1, "O": 2}, "the_ligands'_movable_protons_are_on": {"alcohol O, bound to the centre": 1}, "free_energy_above_it_with_no_outer_waters_kJ_per_mol": {"ωB97M-V": 1.1, "PBE0-D3(BJ)": 2.2, "r²SCAN-D4": 4.9, "LC-ωPBE-D3(BJ)": -1.5}}], "B3LYP-D4_harmonic_wavenumbers_cm⁻¹": "40 60 70 107 114 140 151 168 190 198 222 229 241 248 260 294 317 335 343 357 395 497 505 545 549 581 585 618 654 704 742 806 848 885 913 919 937 954 1005 1085 1140 1218 1260 1308 1340 1364 1374 1422 1590 1620 1662 3040 3056 3358 3505 3782 3809", "B3LYP-D4_atoms_Å": "Mo 0.000 0.000 0.000; O -1.388 1.418 0.949; C -1.482 2.596 0.439; O -2.237 3.486 0.843; C -0.562 2.815 -0.773; O 0.191 1.653 -0.997; C 0.342 4.039 -0.594; O 1.186 3.892 0.543; C 1.215 4.295 -1.848; O 2.458 4.348 -1.637; O 0.630 4.445 -2.947; H -1.220 3.013 -1.639; H -0.313 4.918 -0.462; O 1.462 1.346 1.499; O -0.260 -0.874 1.704; O -1.190 -0.792 -0.947; O 1.494 -0.723 -0.446; H 2.085 4.062 0.181; H 1.394 2.292 1.218; H -1.003 -0.550 2.237; H 1.119 1.325 2.406", "forms_compared_with_outer_waters": {"about": "Each is from its own search, and as DFT left it. Their free energies are by ωB97M-V and the learned potential's vibrations, and are unsure by about 10 kJ/mol. ", "forms": [{"form": "[MoO₂(C₄H₃O₆)(OH)(H₂O)]²⁻", "spin": "singlet", "shape": "octahedral", "donors": {"carboxyl O of C₄H₃O₆": 1, "alcohol O of C₄H₃O₆": 1, "H₂O": 1, "OH": 1, "O": 2}, "the_ligands'_movable_protons_are_on": {"alcohol O": 1}, "free_energy_kJ_per_mol": 0}, {"form": "[MoO₂(C₄H₃O₆)(OH)]²⁻", "spin": "singlet", "shape": "octahedral", "donors": {"carboxyl O of C₄H₃O₆": 2, "alcohol O of C₄H₃O₆": 1, "O": 2, "OH": 1}, "the_ligands'_movable_protons_are_on": {"alcohol O": 1}, "free_energy_kJ_per_mol": 2}]}, "its_clusters_with_outer_waters": [{"hydrogen_bonds_given_to_the_outer_waters": 2, "hydrogen_bonds_taken_from_them": 9, "ωB97M-V_charge_on_them_e": -0.38, "B3LYP-D4_bonds_to_the_centre_Å": {"alcohol O of C₄H₃O₆": [1.938], "carboxyl O of C₄H₃O₆": [2.163], "O": [1.728, 1.735], "OH": [1.907], "H₂O": [2.399]}, "ωB97M-V_chemical_potential_less_that_with_no_outer_waters_kJ_per_mol": -8.3}], "the_first_cluster's_B3LYP-D4_atoms_Å": "Mo 0.000 0.000 0.000; O -1.900 0.868 0.565; C -2.186 2.048 0.155; O -3.240 2.643 0.413; C -1.088 2.667 -0.721; O -0.014 1.768 -0.794; C -0.639 4.037 -0.198; O -0.126 3.937 1.122; C 0.423 4.666 -1.124; O 1.523 4.949 -0.584; O 0.107 4.855 -2.327; H -1.527 2.815 -1.723; H -1.521 4.699 -0.210; O 0.580 1.376 1.878; O -0.481 -1.180 1.419; O -0.650 -0.894 -1.328; O 1.710 -0.285 -0.070; H 0.761 4.354 1.074; H 0.333 2.314 1.707; H -1.323 -1.042 1.928; H 0.158 1.126 2.736; O 1.309 -1.609 3.485; H 0.699 -1.577 2.714; H 2.125 -1.187 3.135; O 3.452 -0.383 2.112; H 3.583 0.523 2.431; H 2.892 -0.281 1.310; O 1.941 5.977 -4.065; H 1.255 5.572 -3.483; H 2.671 6.142 -3.433; O 2.732 -2.031 -2.001; H 2.395 -1.415 -1.315; H 3.589 -2.326 -1.658; O -3.041 0.241 -2.564; H -3.709 -0.093 -1.931; H -2.199 -0.095 -2.204; O -4.708 0.570 1.743; H -4.819 -0.001 0.948; H -4.257 1.364 1.380; O 3.651 6.144 -1.799; H 2.872 5.730 -1.346; H 3.716 7.034 -1.421; O -0.458 0.465 4.264; H 0.190 -0.272 4.195; H -1.294 0.078 3.925; O -2.469 4.874 -3.269; H -1.548 4.853 -2.909; H -2.489 5.653 -3.844; O -2.661 -0.773 2.993; H -3.052 -1.548 3.422; H -3.417 -0.287 2.566; O -2.659 -2.696 -0.401; H -2.407 -2.791 0.531; H -1.951 -2.131 -0.778; O -4.741 -0.944 -0.586; H -5.542 -1.400 -0.886; H -4.053 -1.651 -0.481"}], "run_times": ["a search by a learned potential (OrbMol-v2, with a cheap continuum), with single points by B3LYP-D4 in C-PCM water in PySCF, 2 runs (3 to 14 atoms): 18 to 59 s each on 8 vCPUs (AMD EPYC).", "relaxation of the likeliest forms by B3LYP-D4 in C-PCM water, in PySCF, 3 runs (3 to 5 atoms): 17 to 63 s each on 4 vCPUs (AMD EPYC).", "a search by a learned potential (OrbMol-v2, with a cheap continuum), with single points and forces by B3LYP-D4 in C-PCM water in PySCF (14 atoms): 142 s on 8 vCPUs (AMD EPYC).", "relaxation of the likeliest forms by B3LYP-D4 in C-PCM water, in PySCF, 9 runs (11 to 21 atoms): 102 to 770 s each on 8 vCPUs (AMD EPYC, Intel Xeon).", "a search by a learned potential (OrbMol-v2, with a cheap continuum and a closed-shell stand-in for the centre), with single points by B3LYP-D4 in C-PCM water in PySCF (11 atoms): 65 s on 8 vCPUs (AMD EPYC).", "a search by a learned potential (OrbMol-v2, with a cheap continuum and a closed-shell stand-in for the centre), with single points and forces by B3LYP-D4 in C-PCM water in PySCF (14 atoms): 167 s on 8 vCPUs (AMD EPYC).", "vibrations by B3LYP-D4 in C-PCM water, in PySCF, 2 runs (3 to 5 atoms): 5 to 63 s each on 4 vCPUs (AMD EPYC).", "def2-TZVPD single points in PySCF, in four functionals in SMD water, and in ωB97M-V also in C-PCM and a vacuum, 13 runs (3 to 18 atoms): 11 to 1,509 s each on 4 vCPUs (AMD EPYC, Intel Xeon).", "a search for forms with more bound waters by a learned potential (OrbMol-v2, with a cheap continuum), with single points by B3LYP-D4 in C-PCM water in PySCF, 2 runs (11 to 24 atoms): 34 to 68 s each on 8 vCPUs (AMD EPYC, Intel Xeon).", "a search of outer waters by a learned potential (OrbMol-v2, with a cheap continuum), 8 runs (41 to 57 atoms): 584 to 1,247 s each on 32 vCPUs (AMD EPYC, Intel Xeon).", "relaxation with outer waters by B3LYP-D4 in C-PCM water, in PySCF, 11 runs (41 to 54 atoms): 500 to 2,108 s each on 16 vCPUs (AMD EPYC, Intel Xeon).", "a search of outer waters by a learned potential (OrbMol-v2, with a cheap continuum), with a closed-shell stand-in for the centre, 5 runs (41 to 57 atoms): 423 to 1,709 s each on 32 vCPUs (AMD EPYC, Intel Xeon).", "vibrations with outer waters by B3LYP-D4 in C-PCM water, in PySCF, 12 runs (41 to 57 atoms): 1,362 to 2,459 s each on 32 vCPUs (AMD EPYC, Intel Xeon).", "def2-TZVPD single points in PySCF, in three functionals in SMD water, 6 runs (41 to 52 atoms): 561 to 1,033 s each on 16 vCPUs (AMD EPYC, Intel Xeon).", "a search by a learned potential (OrbMol-v2, with a cheap continuum), with single points by B3LYP-D4 in C-PCM water in PySCF, 2 runs (16 to 27 atoms): 230 to 416 s each on 16 vCPUs (AMD EPYC).", "vibrations by B3LYP-D4 in C-PCM water, in PySCF, 4 runs (16 to 21 atoms): 182 to 685 s each on 16 vCPUs (AMD EPYC, Intel Xeon).", "a search by a learned potential (OrbMol-v2, with a cheap continuum), with single points and forces by B3LYP-D4 in C-PCM water in PySCF, 2 runs (27 atoms): 778 to 1,027 s each on 16 vCPUs (AMD EPYC).", "a search by a learned potential (OrbMol-v2, with a cheap continuum and a closed-shell stand-in for the centre), with single points by B3LYP-D4 in C-PCM water in PySCF (27 atoms): 364 s on 16 vCPUs (Intel Xeon).", "a search by a learned potential (OrbMol-v2, with a cheap continuum and a closed-shell stand-in for the centre), with single points and forces by B3LYP-D4 in C-PCM water in PySCF, 2 runs (27 atoms): 714 to 999 s each on 16 vCPUs (AMD EPYC).", "def2-TZVPD single points in PySCF, in four functionals in SMD water, and in ωB97M-V also in C-PCM and a vacuum, 2 runs (21 atoms): 768 to 822 s each on 8 vCPUs (AMD EPYC).", "def2-TZVPD single points in PySCF, in three functionals in SMD water, 2 runs (54 to 57 atoms): 1,016 to 1,305 s each on 32 vCPUs (AMD EPYC).", "relaxation with outer waters by B3LYP-D4 in C-PCM water, in PySCF, 2 runs (57 atoms): 1,027 to 1,532 s each on 32 vCPUs (AMD EPYC).", "ωB97M-V/def2-QZVPPD single point in SMD water, in PySCF, 2 runs (3 to 5 atoms): 8 to 57 s each on 4 vCPUs (AMD EPYC).", "ωB97M-V/def2-QZVPPD single point in SMD water, in PySCF (16 atoms): 141 s on 8 vCPUs (AMD EPYC).", "ωB97M-V/def2-QZVPPD single point in SMD water, in PySCF (21 atoms): 379 s on 16 vCPUs (Intel Xeon)."]}